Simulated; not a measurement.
{"formula": "LaAu2InGa", "space_group": "P4/nmm", "property": "Mössbauer parameters", "of": {"nucleus": "197Au"}, "method": {"name": "r²SCAN", "program": "dft", "known_error": "Those of linear gold(I) were 11 to 38% too small, and those of square-planar gold(III) up to 1.9 mm/s off, most of all where the measured one is near zero."}, "notes": ["Spin–orbit coupling is left out, which can move the gradients at and beside Au and In. In our tests it moved some heavy elements' by next to nothing, and Bi's in Bi₂Se₃ by over half.", "The line was fitted to shifts from −1.47 to +2.45 mm/s, so one outside that range may be further off."], "values": {"sites": {"Au1": {"isomer_shift_mm_per_s": null, "quadrupole_splitting_mm_per_s": -0.94, "Vzz_1e21_V_per_m2": -8.86, "asymmetry": 0, "Vzz_axis": "along c"}, "Au2": {"isomer_shift_mm_per_s": null, "quadrupole_splitting_mm_per_s": 0.58, "Vzz_1e21_V_per_m2": 5.51, "asymmetry": 0, "Vzz_axis": "along c (towards a neighbouring In)"}}}, "structure": {"origin_choice": 2, "cell": {"a": 4.587, "c": 10.743}, "sites": [["La", "2c", 0.25, 0.25, 0.2644], ["Au", "2a", 0.75, 0.25, 0], ["Au", "2c", 0.25, 0.25, 0.6129], ["In", "2c", 0.25, 0.25, 0.8617], ["Ga", "2b", 0.75, 0.25, 0.5]], "relaxed_in": "r²SCAN", "starting_structure": "a calculated one from the Open Quantum Materials Database"}, "ground_state": {"method": "r²SCAN", "program": "dft", "energy_above_hull_meV_per_atom": 39, "magnetic_order": "none"}, "notes_on_the_results": {"notes": ["The parameters are for atoms at rest. Velocities are for the γ ray of 77.3 keV. The splitting has the sign of eQVzz, for the ground level's tabulated quadrupole moment Q of +547 mb (Stone, IAEA, INDC(NDS)-0833, 2021). A site's number counts its element's sites in the structure's order.", "At Au1 the isomer shift comes out as +2.96 mm/s.", "At Au2 the isomer shift comes out as +4.22 mm/s.", "By Löwdin's projections in the DFT code, Au1's d orbitals hold 9.65 electrons, and dxy + dx²−y² − (dxz + dyz)/2 − dz² is +0.02, with z along the axis of Vzz; Au2's d orbitals hold 9.53 electrons, and dxy + dx²−y² − (dxz + dyz)/2 − dz² is −0.04, with z along the axis of Vzz. These counts move charge from anions to cations, so they compare only between sites with like neighbours, and to about 0.03 electron. A positive imbalance makes Vzz more positive, but uneven p orbitals, which aren't counted, often outweigh it.", "The isomer shift is against a source in Pt, from the density at the nucleus by a straight line that is fitted to the measured shifts of 12 sites. It misses those by nearly a fifth of their range, so the shift isn't given as a value."]}, "run_times": {"this_property": ["r²SCAN single point with electric field gradients (10 atoms, 1,690 k-points): 1.8 min on 4 vCPUs (Intel Xeon).", "r²SCAN single point with electric field gradients on a coarser k-mesh as a check (10 atoms, 784 k-points): 55 s on 4 vCPUs (Intel Xeon).", "r²SCAN single point (10 atoms, 384 k-points): 28 s on 4 vCPUs (AMD EPYC).", "Together these used 13 vCPU-minutes."]}}